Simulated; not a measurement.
{"formula": "Ba2SrAg2", "space_group": "P4/mbm", "property": "plasma frequency and Fermi velocity", "method": {"name": "r²SCAN", "program": "The DFT code and BoltzTraP2 26.3.1", "known_error": "In our tests on 28 metals, its plasma frequencies missed the measured ones by 13% in the median and were mostly too high, most of all in the magnets Fe and FeSn, at 1.7 and 2.6 times the measured."}, "notes": ["BoltzTraP2 interpolated the bands from 936 irreducible k-points. The sums over the Fermi surface are at 300 K, without spin–orbit coupling. The plasma frequency is Drude's, unscreened. All electrons are taken to have one mean free path λ, which isn't calculated. Correlations that make electrons heavier are left out."], "values": {"plasma_frequency_eV": 2.19, "rms_fermi_velocity_1e5_m_per_s": 3.33, "resistivity_times_mean_free_path_1e-16_ohm_m2": 35.9, "lowest_plasma_frequency_eV": 2.18, "highest_plasma_frequency_eV": 2.19, "resistivity_times_mean_free_path_along_best_axis_1e-16_ohm_m2": 35.3, "resistivity_times_mean_free_path_along_worst_axis_1e-16_ohm_m2": 37.0}, "structure": {"cell": {"a": 8.908, "c": 4.856}, "sites": [["Ba", "4g", 0.168, 0.668, 0], ["Sr", "2b", 0, 0, 0.5], ["Ag", "4h", 0.3814, 0.8814, 0.5]], "relaxed_in": "r²SCAN", "starting_structure": "a calculated one from the Open Quantum Materials Database"}, "ground_state": {"method": "r²SCAN", "program": "dft", "energy_above_hull_meV_per_atom": 7, "magnetic_order": "none"}, "notes_on_the_results": {"notes": ["The plasma frequency is 2.18 eV in the ab plane and 2.19 along c, with a root mean square of 2.19. On their own k-mesh, these sums have 0.63 states per eV and atom at the Fermi level.", "The resistivity times λ is 35.3 × 10⁻¹⁶ Ω m² in the ab plane and 37.0 along c, with a harmonic mean of 35.9."]}, "run_times": {"this_property": ["r²SCAN single point with band energies (10 atoms, 128 k-points, bands at 33 k-points): 26 s on 4 vCPUs (AMD EPYC).", "r²SCAN single point with band energies, 8 runs (10 atoms, 128 k-points): from 12 s (bands at 74 k-points) to 47 s (bands at 936 k-points) on 16 vCPUs (AMD EPYC), summing to 3.4 min.", "BoltzTraP2, band interpolation and Boltzmann transport, 5 runs (10 atoms, 6 bands): from 3 s (33 irreducible k-points) to 10 s (936 irreducible k-points) on 4 vCPUs (AMD EPYC), summing to 23 s.", "Together these used 57 vCPU-minutes."]}}